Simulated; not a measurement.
{"formula": "Li4(OH)3Cl", "space_group": "P2_1/m", "property": "electric field gradients and quadrupole couplings", "method": {"name": "r²SCAN", "program": "dft", "known_error": "In our tests on 74 crystals, 83 quadrupole couplings of various elements lay typically 10% from the measured ones, and within 25% four times in five, though small ones can be far off."}, "notes": ["The gradients are for atoms at rest. Vzz is the tensor's principal value of largest size. A coupling is the size of eQVzz/h, for the isotope's tabulated quadrupole moment Q (Stone, IAEA, INDC(NDS)-0833, 2021). A site's number counts its element's sites in the structure's order.", "Our tests had no ²H. Where water or a CH₃, NH₃ or NH₄ group turns, a measured coupling is an average, and can be far smaller.", "The remaining notes are on the crystal's structure and ground state.", "The gap in r²SCAN is typically 20 to 30% too narrow, by our tests."], "structure": {"cell": {"a": 5.345, "b": 7.342, "c": 6.177, "beta": 93.39}, "sites": [["Li", "2e", 0.0696, 0.25, 0.419], ["Li", "2e", 0.3933, 0.25, 0.1693], ["Li", "4f", 0.3516, 0.5162, 0.6435], ["O", "2e", 0.751, 0.25, 0.2483], ["O", "4f", 0.2864, 0.0499, 0.3443], ["H", "2e", 0.8361, 0.25, 0.115], ["H", "4f", 0.187, 0.5384, 0.2625], ["Cl", "2e", 0.1733, 0.25, 0.8207]], "relaxed_in": "r²SCAN", "starting_structure": "a calculated one from the Materials Project"}, "values": {"sites": {"Li1": {"Vzz_1e21_V_per_m2": 0.23, "asymmetry": 0.16, "isotope": "7Li", "quadrupole_coupling_size_MHz": 0.221, "highest_NQR_line_MHz": 0.111}, "Li2": {"Vzz_1e21_V_per_m2": 0.13, "asymmetry": 0.19, "isotope": "7Li", "quadrupole_coupling_size_MHz": 0.126, "highest_NQR_line_MHz": 0.063}, "Li3": {"Vzz_1e21_V_per_m2": 0.195, "asymmetry": 0.56, "isotope": "7Li", "quadrupole_coupling_size_MHz": 0.189, "highest_NQR_line_MHz": 0.099}, "O1": {"Vzz_1e21_V_per_m2": 13.4, "asymmetry": 0.04, "isotope": "17O", "quadrupole_coupling_size_MHz": 8.31, "highest_NQR_line_MHz": 2.49}, "O2": {"Vzz_1e21_V_per_m2": 13.0, "asymmetry": 0.06, "isotope": "17O", "quadrupole_coupling_size_MHz": 8.04, "highest_NQR_line_MHz": 2.41}, "H1": {"Vzz_1e21_V_per_m2": 4.46, "asymmetry": 0.02, "isotope": "2H", "quadrupole_coupling_size_MHz": 0.308, "highest_NQR_line_MHz": 0.233}, "H2": {"Vzz_1e21_V_per_m2": 4.51, "asymmetry": 0.0, "isotope": "2H", "quadrupole_coupling_size_MHz": 0.312, "highest_NQR_line_MHz": 0.234}, "Cl": {"Vzz_1e21_V_per_m2": 1.18, "asymmetry": 0.15, "Vzz_axis": "towards a neighbouring Li", "isotope": "35Cl", "quadrupole_coupling_size_MHz": 2.34, "highest_NQR_line_MHz": 1.17}}}, "ground_state": {"method": "r²SCAN", "program": "dft", "energy_above_hull_meV_per_atom": 0, "magnetic_order": "none"}, "notes_on_the_results": {"notes": ["By Löwdin's projections, Cl's p orbital along the axis of Vzz holds 1.90 electrons, and the two across it 1.91 each on average. These counts move charge from anions to cations, so they compare only between sites with like neighbours, and to about 0.03 electron. In our tests an imbalance of under 0.2 electron followed the gradient poorly."]}, "run_times": {"this_property": ["r²SCAN single point with electric field gradients (22 atoms, 160 k-points): 4 s on 16 vCPUs (AMD EPYC).", "r²SCAN single point (22 atoms, 160 k-points): 7 s on 16 vCPUs (AMD EPYC).", "Together these used 2.9 vCPU-minutes."]}}